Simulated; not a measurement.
{"material": "amorphous SiO₂/largely crystalline HfO₂ with an oxide layer of 75% Mg and 25% Ge", "family": "dipole layers between amorphous silica and largely crystalline hafnia", "design": {"dopant": "Ge", "codopant": "Mg", "share": 75}, "added_cations_1e14_per_cm2": {"Ge": 1.81, "Mg": 5.44}, "method": "Learned potentials made this structure. NEP89 quenched the two films, and PET-MAD relaxed them, and then, with every mass set to 25 u, melted the middle of the stack at 5000 K, held it at 3200 K for 4.5 ps, cooled it to 1400 K in 9 ps and then to 100 K, and relaxed it. r²SCAN at 500 eV (PAW, Γ point, dipole correction) then relaxed it for up to 12 steps, towards 0.12 eV/Å. Atoms tagged 0 stayed where the potentials put them, and those tagged 2 moved as one body. The undoped stacks' and crystalline oxides' values were calculated beforehand in the DFT code, with the same PAW files. A threshold shift is the vacuum step of a blank, which is the same stack with a layer of HfO₂, less this stack's.", "check_against_measurements": "This method missed its check: for six elements, differences between mean shifts were 0.32 V off, where 0.25 was allowed and predicting no change gives 0.44. That supports a large change's direction, and not its size. The other quantities are unchecked. No measured shift was compared for Ge.", "limits": "There is no silicon channel, gate metal or fixed charge, and the layer was put at the interface by hand. The potentials have no explicit long-range electrostatics. PET-MAD's energies favour large dipoles more than r²SCAN's do, so it probably exaggerates differences between layers. The slab's free faces can set its gap. The melt's height is fixed by an assumed volume for each oxide, which the added thickness mostly repeats.", "note": "This is one small glass. Its step scatters from glass to glass by 0.6 to 1.2 V, depending on the layer, so only the mean of many is a prediction. A state's shares are as the DFT code divides it among the atoms, and another division would give other shares.", "zero_of_the_shifts": "The blank only adds HfO₂ to HfO₂, which should shift nothing, yet its vacuum step lies 0.26 ± 0.05 V from that of the stack with no layer, for an unknown cause. So the zero of these shifts is unsure by about that much, and those from the blank were mostly more negative than the measured ones.", "threshold_shift_of_all_cells_V": {"mean": -0.305, "standard_error": 0.086, "cells": 127, "mean_from_the_stack_with_no_layer": -0.042}, "r2SCAN": {"vacuum_step_hafnia_less_silica_eV": -1.0, "slab_gap_eV": 3.928, "highest_filled_state_shares": {"Si": 0.01, "O": 0.93, "Hf": 0.06, "Mg": 0.01, "Ge": 0.0}, "lowest_empty_state_shares": {"Si": 0.0, "O": 0.44, "Hf": 0.53, "Mg": 0.01, "Ge": 0.01}, "threshold_shift_V": -0.396, "largest_force_left_eV_per_angstrom": 0.103, "dopants": {"Ge": {"effective_coordination_number": 4.11, "oxygen_bond_angstrom": 1.789, "share_of_its_oxygens_on_Si": 0.14, "share_of_its_oxygens_on_Hf": 0.57}, "Mg": {"effective_coordination_number": 4.28, "oxygen_bond_angstrom": 2.017, "share_of_its_oxygens_on_Si": 0.46, "share_of_its_oxygens_on_Hf": 0.58}}, "Si_O_Si_bridges": 43, "oxygens_on_one_Si": 10, "O_O_bonds": 0}, "structure_from_the_learned_potentials": {"cell_angstrom": [10.5, 10.5, 28.0], "elements": "Si O O Si O O O O O O O O O O Si O O O O Si O Si O Si O O O Si O O Si O Si Si O O O O O Si O O Si Si Si Si Si O O O O O O Si Si O O O Si Si Si Si O O O O O O Si Si O O O O Hf O O Hf Hf O O Hf O O O O O Hf Hf O O Hf Hf O O Hf O O O O O Hf O O O Hf Hf Hf O O Hf O O O Hf O O O O O O O O Hf O Hf Hf Hf Hf O O O O O O O O Hf Hf Hf Hf O O O O O O O O O Mg Mg O O Mg Mg Mg O Mg Ge Ge O", "tags": "100111110011010010000000101011011001100100010100000110010011110011111001221221222221111112221121211121212221121212221122112211212111221212221111111111111111111111", "positions_angstrom": [[6.05, 5.923, 9.669], [6.033, 1.217, 6.25], [3.886, 8.082, 8.566], [4.692, 6.201, 12.46], [1.198, 1.077, 11.756], [0.599, 6.855, 12.096], [9.994, 0.605, 9.804], [7.036, 4.758, 10.253], [4.447, 2.524, 7.977], [1.002, 2.716, 5.214], [3.358, 4.088, 14.829], [9.489, 9.117, 14.213], [8.086, 0.843, 7.936], [1.217, 7.667, 9.507], [3.244, 1.565, 8.506], [6.092, 9.52, 7.782], [2.92, 2.792, 12.493], [9.304, 9.105, 7.985], [6.905, 5.936, 5.979], [1.547, 9.244, 5.817], [5.449, 5.414, 8.229], [9.769, 4.477, 8.446], [0.288, 3.91, 7.346], [2.596, 6.413, 5.94], [7.063, 8.23, 12.137], [10.462, 9.365, 5.538], [7.932, 9.684, 10.115], [6.982, 0.121, 6.952], [4.569, 7.842, 12.896], [4.961, 6.084, 10.858], [2.14, 1.703, 5.828], [1.092, 4.393, 13.58], [3.361, 9.017, 12.71], [4.805, 9.402, 8.753], [7.857, 9.764, 5.884], [8.859, 3.257, 9.123], [5.517, 2.295, 12.91], [8.753, 5.523, 7.756], [1.642, 5.239, 5.342], [2.771, 1.419, 11.674], [5.622, 3.816, 6.078], [9.032, 7.354, 5.921], [8.516, 5.862, 6.192], [8.889, 0.074, 13.931], [4.952, 2.414, 6.426], [10.371, 0.289, 11.355], [9.152, 8.893, 6.35], [4.192, 6.049, 5.921], [2.104, 0.169, 5.276], [2.278, 7.878, 5.235], [9.487, 4.816, 5.331], [3.026, 1.77, 10.095], [0.136, 9.198, 11.48], [5.515, 5.344, 6.593], [2.284, 7.912, 8.318], [5.378, 9.359, 10.271], [2.138, 6.531, 7.495], [2.01, 1.713, 7.464], [8.843, 10.322, 8.965], [1.12, 7.969, 11.075], [2.681, 4.132, 13.361], [8.526, 4.189, 10.429], [3.814, 0.082, 8.344], [1.738, 9.137, 7.421], [9.951, 5.109, 10.014], [9.279, 0.691, 12.479], [6.858, 7.32, 9.585], [3.568, 0.127, 12.343], [6.825, 8.617, 10.632], [0.465, 4.179, 5.756], [3.65, 2.209, 5.479], [6.92, 4.567, 16.457], [7.284, 10.163, 22.72], [2.036, 3.152, 22.738], [6.742, 8.46, 18.135], [2.036, 10.157, 22.725], [4.479, 6.649, 22.786], [3.019, 8.643, 18.785], [5.908, 3.152, 21.246], [9.723, 3.156, 22.784], [7.283, 3.159, 22.714], [0.663, 10.157, 21.254], [9.725, 6.659, 22.777], [8.455, 3.867, 18.419], [2.262, 8.406, 17.031], [8.485, 9.492, 18.625], [0.782, 3.31, 19.131], [8.333, 2.959, 16.364], [10.222, 4.974, 18.223], [2.035, 6.659, 22.736], [4.479, 3.147, 22.781], [0.665, 3.158, 21.263], [2.894, 4.915, 18.683], [4.506, 6.749, 15.46], [10.048, 4.907, 20.968], [3.754, 8.512, 15.734], [2.072, 8.405, 20.774], [0.944, 10.027, 19.162], [6.15, 10.359, 19.069], [7.297, 0.004, 14.074], [7.32, 8.406, 20.769], [5.01, 4.894, 15.59], [10.046, 8.408, 20.962], [0.555, 6.595, 19.227], [2.075, 4.909, 20.781], [8.578, 8.407, 22.351], [3.328, 1.4, 22.359], [4.929, 1.573, 18.069], [4.662, 4.858, 17.58], [7.322, 4.915, 20.765], [1.752, 1.437, 18.593], [4.479, 10.149, 22.784], [5.907, 3.055, 19.176], [9.725, 10.157, 22.777], [8.575, 1.407, 22.348], [7.319, 1.408, 20.762], [7.09, 1.529, 17.325], [9.11, 6.794, 17.607], [10.047, 1.41, 20.964], [4.792, 1.4, 20.962], [9.692, 1.407, 17.741], [9.909, 4.137, 16.319], [4.797, 4.903, 20.971], [3.328, 8.399, 22.36], [3.303, 2.785, 18.524], [6.636, 4.791, 18.464], [8.575, 4.907, 22.351], [8.067, 0.874, 18.886], [5.909, 10.153, 21.251], [4.83, 8.685, 17.52], [10.194, 9.097, 16.734], [7.43, 8.194, 16.111], [2.072, 1.412, 20.774], [4.795, 8.401, 20.968], [4.812, 1.984, 16.154], [7.285, 6.658, 22.73], [3.472, 0.226, 18.592], [0.666, 6.658, 21.259], [5.914, 6.653, 21.256], [3.331, 4.9, 22.364], [5.76, 1.309, 14.49], [1.592, 5.144, 17.241], [6.367, 6.714, 19.036], [10.242, 6.754, 15.055], [2.395, 8.758, 14.02], [3.244, 5.474, 12.612], [7.335, 2.746, 14.672], [1.525, 0.902, 16.64], [3.454, 6.742, 19.124], [8.719, 3.975, 12.003], [6.446, 8.712, 13.898], [10.179, 8.364, 18.702], [2.626, 8.451, 11.389], [4.903, 9.817, 14.706], [0.815, 5.072, 15.409], [0.49, 8.011, 13.745], [10.469, 5.045, 12.144], [5.744, 5.368, 13.424], [6.879, 3.681, 12.955], [9.172, 7.735, 16.053], [10.413, 0.327, 16.503], [9.477, 1.06, 15.165]]}, "structure_after_r2SCAN": {"cell_angstrom": [10.5, 10.5, 28.0], "elements": "Si O O Si O O O O O O O O O O Si O O O O Si O Si O Si O O O Si O O Si O Si Si O O O O O Si O O Si Si Si Si Si O O O O O O Si Si O O O Si Si Si Si O O O O O O Si Si O O O O Hf O O Hf Hf O O Hf O O O O O Hf Hf O O Hf Hf O O Hf O O O O O Hf O O O Hf Hf Hf O O Hf O O O Hf O O O O O O O O Hf O Hf Hf Hf Hf O O O O O O O O Hf Hf Hf Hf O O O O O O O O O Mg Mg O O Mg Mg Mg O Mg Ge Ge O", "tags": "100111110011010010000000101011011001100100010100000110010011110011111001221221222221111112221121211121212221121212221122112211212111221212221111111111111111111111", "positions_angstrom": [[6.056, 5.975, 9.64], [6.033, 1.217, 6.25], [3.886, 8.082, 8.566], [4.63, 6.361, 12.362], [1.165, 1.211, 11.732], [0.606, 6.988, 12.042], [10.051, 0.62, 9.712], [7.025, 4.808, 10.256], [4.447, 2.524, 7.977], [1.002, 2.716, 5.214], [3.292, 4.286, 14.717], [9.354, 9.334, 14.073], [8.086, 0.843, 7.936], [1.183, 7.7, 9.476], [3.244, 1.565, 8.506], [6.092, 9.52, 7.782], [2.853, 2.958, 12.416], [9.304, 9.105, 7.985], [6.905, 5.936, 5.979], [1.547, 9.244, 5.817], [5.449, 5.414, 8.229], [9.769, 4.477, 8.446], [0.288, 3.91, 7.346], [2.596, 6.413, 5.94], [7.057, 8.257, 12.128], [10.462, 9.365, 5.538], [7.965, 9.712, 10.122], [6.982, 0.121, 6.952], [4.522, 7.99, 12.772], [4.934, 6.193, 10.774], [2.14, 1.703, 5.828], [1.029, 4.56, 13.47], [3.348, 9.181, 12.599], [4.805, 9.402, 8.753], [7.857, 9.764, 5.884], [8.844, 3.273, 9.132], [5.445, 2.48, 12.678], [8.753, 5.523, 7.756], [1.642, 5.239, 5.342], [2.735, 1.569, 11.632], [5.622, 3.816, 6.078], [9.032, 7.354, 5.921], [8.516, 5.862, 6.192], [8.788, 0.308, 13.769], [4.952, 2.414, 6.426], [10.374, 0.401, 11.284], [9.152, 8.893, 6.35], [4.192, 6.049, 5.921], [2.104, 0.169, 5.276], [2.278, 7.878, 5.235], [9.487, 4.816, 5.331], [2.978, 1.864, 10.053], [0.153, 9.314, 11.492], [5.515, 5.344, 6.593], [2.284, 7.912, 8.318], [5.396, 9.379, 10.261], [2.138, 6.531, 7.495], [2.01, 1.713, 7.464], [8.857, 10.331, 8.949], [1.129, 8.088, 11.02], [2.612, 4.308, 13.261], [8.518, 4.236, 10.415], [3.814, 0.082, 8.344], [1.738, 9.137, 7.421], [9.948, 5.146, 9.986], [9.208, 0.85, 12.3], [6.895, 7.354, 9.562], [3.557, 0.289, 12.255], [6.846, 8.645, 10.62], [0.465, 4.179, 5.756], [3.65, 2.209, 5.479], [6.876, 4.874, 16.263], [7.205, 10.509, 22.49], [1.957, 3.498, 22.507], [6.686, 8.785, 17.934], [1.957, 10.503, 22.495], [4.4, 6.995, 22.556], [2.96, 8.973, 18.582], [5.829, 3.498, 21.016], [9.644, 3.502, 22.553], [7.204, 3.506, 22.483], [0.584, 10.504, 21.023], [9.646, 7.005, 22.547], [8.394, 4.183, 18.217], [2.191, 8.711, 16.85], [8.415, 9.826, 18.391], [0.708, 3.651, 18.904], [8.25, 3.27, 16.166], [10.146, 5.304, 18.006], [1.957, 7.005, 22.506], [4.4, 3.493, 22.551], [0.586, 3.505, 21.032], [2.834, 5.249, 18.481], [4.421, 6.948, 15.3], [9.969, 5.253, 20.738], [3.691, 8.719, 15.569], [1.993, 8.751, 20.544], [0.853, 10.378, 18.935], [6.081, 10.699, 18.85], [7.201, 0.249, 13.887], [7.241, 8.753, 20.538], [4.965, 5.096, 15.425], [9.968, 8.754, 20.732], [0.471, 6.94, 18.999], [1.996, 5.256, 20.55], [8.499, 8.754, 22.12], [3.249, 1.746, 22.129], [4.863, 1.897, 17.868], [4.618, 5.157, 17.413], [7.243, 5.261, 20.534], [1.69, 1.778, 18.359], [4.4, 10.496, 22.554], [5.861, 3.38, 18.959], [9.646, 10.504, 22.546], [8.496, 1.753, 22.118], [7.24, 1.754, 20.532], [7.029, 1.852, 17.123], [8.995, 7.129, 17.395], [9.968, 1.756, 20.734], [4.713, 1.746, 20.732], [9.625, 1.725, 17.521], [9.84, 4.435, 16.121], [4.718, 5.25, 20.741], [3.249, 8.745, 22.129], [3.242, 3.112, 18.31], [6.579, 5.126, 18.268], [8.496, 5.253, 22.121], [8.005, 1.207, 18.677], [5.83, 10.499, 21.021], [4.772, 8.995, 17.323], [10.132, 9.408, 16.524], [7.338, 8.503, 15.879], [1.993, 1.758, 20.544], [4.716, 8.747, 20.738], [4.748, 2.273, 15.95], [7.206, 7.004, 22.5], [3.398, 0.557, 18.374], [0.587, 7.004, 21.029], [5.835, 7.0, 21.026], [3.252, 5.246, 22.134], [5.651, 1.532, 14.283], [1.532, 5.481, 17.045], [6.297, 7.052, 18.825], [10.164, 7.028, 14.881], [2.329, 8.934, 13.864], [3.182, 5.635, 12.489], [7.184, 2.992, 14.516], [1.458, 1.238, 16.404], [3.398, 7.069, 18.917], [8.707, 4.069, 11.987], [6.45, 8.886, 13.866], [10.107, 8.702, 18.476], [2.627, 8.635, 11.251], [4.825, 10.012, 14.52], [0.757, 5.364, 15.237], [0.404, 8.286, 13.584], [10.402, 5.214, 12.074], [5.679, 5.534, 13.321], [6.791, 3.883, 12.788], [9.096, 8.058, 15.833], [10.354, 0.636, 16.3], [9.396, 1.316, 14.952]]}, "run_times": ["melt and quench of 2 cells with the learned potential PET-MAD, 64 runs (162 atoms): 1,965 to 5,062 s each on 4 vCPUs (AMD EPYC, Intel Xeon).", "r²SCAN relaxation, 128 runs (162 atoms): 95 to 1,274 s each on 16 vCPUs (AMD EPYC, Intel Xeon).", "HSE06 single point, 3 runs (162 atoms): 422 to 584 s each on 16 vCPUs (AMD EPYC)."]}